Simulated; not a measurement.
{"conductor": "RuAl (CsCl type)", "boundary": "Σ25 (534)[11-2] symmetric tilt boundary", "disorientation_deg": 51.7, "series": ["The resistance of grain boundaries in RuAl (CsCl type): symmetric tilt about [11-2]", "The resistance of the Σ25 (534)[11-2] symmetric tilt boundary in cubic conductors"], "method": "Landauer transmission at zero bias between two semi-infinite perfect crystals, from plane-wave PAW DFT in our DFT code, in r²SCAN, PBEsol and LDA, all on one structure. The junction's potential comes from a slab of 230 atoms, with about 15 Å or more of each crystal, k-points that span 57 Å or more, Fermi–Dirac occupations at 300 K and no search for lower electronic states. Each crystal's potential comes from a bulk run of its own. The plane waves fade out smoothly around 450 eV in r²SCAN, 360 eV in PBEsol and 450 eV in LDA. The conductance per area, G, is averaged over the electrons' energies at 300 K, with the atoms at rest, and is summed over 283 inequivalent k-points in r²SCAN, which the program refined. With G₁ and G₂ the perfect crystals' ballistic conductances, the specific resistance is 1/G − (1/G₁ + 1/G₂)/2, a formula that takes the arriving electrons' directions to be randomised. G is both spins' sum, as if they mixed freely in the crystals. 1 fΩ m² is 10⁻¹⁵ Ω m². In r²SCAN, PBEsol and LDA we left out the program's second self-consistent run, at 300 K and on refined k-points.", "structure_found_by": "The clean boundary is flat, ordered and at 0 K. 1,566 trials on interatomic potentials, ranked by the learned potential PET-MAD, proposed its forms, at the crystal's own composition. r²SCAN relaxed the best in a periodic bicrystal, whose boundaries are about 12 Å apart, and this is the lowest that ended soundly, or the simplest that ties with it. It was then set between two perfect crystals at r²SCAN's lattice, which were held at the offset of that bicrystal's grains, and r²SCAN relaxed the 18 Å between them again, in a slab with about 7 Å or more of each.", "tests": "On 15 ordered grain boundaries in 11 conductors, 25 Å of each crystal in the slab changed the resistance by at most 0.5%. Relaxing a region about 10 Å thicker around each of those boundaries changed its resistance by at most 2%. As a second code, SIESTA with TBtrans repeated 200 of our smaller ordered boundaries in PBEsol, on the same structures and by the same formula. Of those, 95 had a guest, and 183 were drawn at random. It gave no result on 2 more. Our DFT code's whole resistance differed from SIESTA's by a median 1.3%, and by at most 20%.", "lab_check": "We found no usable measurement of the resistance of a boundary or fault in such a compound. On elemental metals' clean boundaries this method missed its lab check, as in earlier studies, since real polycrystals resisted up to several times as much.", "doubts": ["Some of these results are doubtful; see the notes after them."], "results": {"r²SCAN": {"specific_resistance_fOhm_m2": 1.19, "conductance_per_fOhm_m2": 0.5213, "perfect_crystal's_ballistic_conductance_per_fOhm_m2": 1.38, "percent_of_channels_reflected": 62.3, "specific_resistance_by_spin_fOhm_m2": {"up": 2.48, "down": 2.3}, "program's_estimate_of_the_k_sum's_error_in_the_conductance_percent": 0.9}, "PBEsol": {"specific_resistance_fOhm_m2": 1.08, "conductance_per_fOhm_m2": 0.5532, "perfect_crystal's_ballistic_conductance_per_fOhm_m2": 1.38, "percent_of_channels_reflected": 60.0, "specific_resistance_by_spin_fOhm_m2": {"up": 2.17, "down": 2.17}, "program's_estimate_of_the_k_sum's_error_in_the_conductance_percent": 0.8}, "LDA": {"specific_resistance_fOhm_m2": 1.08, "conductance_per_fOhm_m2": 0.5553, "perfect_crystal's_ballistic_conductance_per_fOhm_m2": 1.38, "percent_of_channels_reflected": 59.8, "specific_resistance_by_spin_fOhm_m2": {"up": 2.16, "down": 2.16}, "program's_estimate_of_the_k_sum's_error_in_the_conductance_percent": 0.8}}, "range_across_methods_as_percent_of_their_mean": 10.5, "resistivity_that_one_such_boundary_across_a_line_every_10_nm_would_add_uOhm_cm": {"r²SCAN": 11.9, "PBEsol": 10.8, "LDA": 10.8}, "copper_calculated_likewise": {"boundary": "Σ5 (210)[001] symmetric tilt boundary", "specific_resistance_fOhm_m2": {"r²SCAN": 0.142, "PBEsol": 0.14, "LAK": 0.146}, "this_boundary's_over_that": {"r²SCAN": 8.4, "PBEsol": 7.7}}, "the_boundary": {"about": "In r²SCAN, for the clean boundary in the periodic bicrystal. A bond joins unlike atoms within 3.23 Å. An atom is disturbed if its neighbours lie, as a root mean square, over a tenth of the shortest bond from their places in either grain.", "lattice_constants_A": [2.983, 2.983, 2.983], "energy_J_m2": 1.385, "excess_volume_A3_per_A2": 0.26, "repeat's_area_A2": 62.9, "the_boundary's_plane_is": "a mirror", "disturbed_atoms_per_nm2": 31.8, "net_bonds_missing_per_nm2": 9.5, "shortest_distances_A": {"bicrystal": {"Al–Al": 2.49, "Al–Ru": 2.37, "Ru–Ru": 2.42}, "bulk": {"Al–Al": 2.98, "Al–Ru": 2.58, "Ru–Ru": 2.98}}}, "its_electrons": {"method": "r²SCAN", "percent_reflected_at_0.15_eV_below_the_Fermi_level_at_it_and_0.15_eV_above": [61, 62, 62], "least_and_most_Bader_charge_e": {"between_the_crystals": {"Al": [1.88, 2.12], "Ru": [-2.6, -1.41]}, "in_the_lower_crystal": {"Al": 2.12, "Ru": -2.12}}, "least_and_most_moment_muB": {"Al": [0.0, 0.0], "Ru": [-0.02, 0.36]}}, "structure": {"repeat_in_the_plane_A": [[7.3069, 0.0, 0.0], [-2.4356, 8.6113, 0.0]], "lower_crystal": {"fills_the_heights_below_A": 3.292, "vectors_A": [[-7.3069, 0.0, 0.0], [2.4356, -8.6113, 0.0], [3.6535, -2.0667, 0.4219]], "atoms_A": [["Ru", 4.262, 4.822, 3.502], ["Al", 4.262, 5.339, 6.034]]}, "atoms_between_A": [["Al", 1.83, 0.51, 3.504], ["Ru", 4.265, 4.818, 3.509], ["Al", 3.046, 7.057, 3.899], ["Ru", 0.613, 2.755, 3.908], ["Al", -0.608, 4.99, 4.36], ["Ru", 4.262, 0.689, 4.357], ["Al", 3.047, 2.925, 4.788], ["Ru", -1.826, 7.224, 4.773], ["Al", 6.711, 0.869, 5.174], ["Ru", 1.834, 5.166, 5.177], ["Al", 0.601, 7.396, 5.625], ["Ru", 5.477, 3.09, 5.629], ["Al", 4.266, 5.323, 6.053], ["Ru", 1.835, 1.02, 6.035], ["Al", 0.621, 3.263, 6.405], ["Ru", 3.056, 7.578, 6.399], ["Ru", -0.613, 5.5, 6.902], ["Al", 4.25, 1.202, 6.933], ["Al", -1.828, 7.741, 7.331], ["Ru", 3.051, 3.433, 7.338], ["Al", 1.861, 5.718, 7.67], ["Ru", 6.705, 1.381, 7.69], ["Ru", 0.579, 7.917, 8.171], ["Al", 5.455, 3.603, 8.219], ["Al", 1.832, 1.529, 8.572], ["Ru", 4.284, 5.834, 8.6], ["Al", 3.058, 8.066, 8.826], ["Ru", 0.638, 3.842, 8.888], ["Al", -0.658, 6.024, 9.489], ["Ru", 4.243, 1.695, 9.588], ["Al", 3.071, 3.989, 9.879], ["Ru", -1.851, 8.268, 9.945], ["Al", -0.505, 2.016, 10.057], ["Ru", 1.836, 6.269, 10.196], ["Al", 0.512, 8.402, 10.703], ["Ru", 5.444, 4.117, 10.978], ["Al", 4.275, 6.366, 11.092], ["Ru", 1.865, 2.119, 11.178], ["Al", 0.645, 4.371, 11.246], ["Ru", 5.504, 0.19, 11.28], ["Al", 4.117, 2.285, 12.489], ["Al", 0.766, 0.111, 12.489], ["Al", 1.898, 6.853, 12.489], ["Ru", -0.62, 6.431, 12.489], ["Ru", 2.962, 4.545, 12.489], ["Ru", -0.564, 2.292, 12.489], ["Ru", 5.504, 0.19, 13.698], ["Al", 0.645, 4.371, 13.732], ["Ru", 1.865, 2.119, 13.801], ["Al", 4.275, 6.366, 13.886], ["Ru", 5.444, 4.117, 14.001], ["Al", 0.512, 8.402, 14.275], ["Ru", 1.836, 6.269, 14.782], ["Al", -0.505, 2.016, 14.922], ["Ru", -1.851, 8.268, 15.034], ["Al", 3.071, 3.989, 15.1], ["Ru", 4.243, 1.695, 15.391], ["Al", -0.658, 6.024, 15.49], ["Ru", 0.638, 3.842, 16.09], ["Al", 3.058, 8.066, 16.152], ["Ru", 4.284, 5.834, 16.378], ["Al", 1.832, 1.529, 16.406], ["Al", 5.455, 3.603, 16.76], ["Ru", 0.579, 7.917, 16.808], ["Ru", 6.705, 1.381, 17.289], ["Al", 1.861, 5.718, 17.308], ["Ru", 3.051, 3.433, 17.64], ["Al", -1.828, 7.741, 17.648], ["Al", 4.25, 1.202, 18.046], ["Ru", -0.613, 5.5, 18.076], ["Ru", 3.056, 7.578, 18.579], ["Al", 0.621, 3.263, 18.573], ["Al", 4.266, 5.323, 18.925], ["Ru", 1.835, 1.02, 18.944], ["Al", 0.601, 7.396, 19.353], ["Ru", 5.477, 3.09, 19.349], ["Al", 6.711, 0.869, 19.804], ["Ru", 1.834, 5.166, 19.801], ["Al", 3.047, 2.925, 20.191], ["Ru", -1.826, 7.224, 20.206], ["Al", -0.608, 4.99, 20.619], ["Ru", 4.262, 0.689, 20.621], ["Al", 3.046, 7.057, 21.08], ["Ru", 0.613, 2.755, 21.071], ["Al", 1.83, 0.51, 21.475], ["Ru", 4.265, 4.818, 21.47]], "upper_crystal": {"fills_the_heights_above_A": 21.687, "vectors_A": [[7.3069, 0.0, 0.0], [-2.4356, 8.6113, 0.0], [-3.6535, 2.0667, 0.4219]], "atoms_A": [["Ru", 0.609, 3.789, 15.992], ["Al", 0.609, 3.272, 18.523]]}}, "notes_on_the_results": {"doubts": ["In PBEsol and LDA: the program warned of lost moment."]}, "run_times": ["r²SCAN relaxation between two leads, in our DFT code (154 atoms): 335 s on 32 vCPUs (AMD EPYC).", "r²SCAN transmission in our DFT code (230 atoms): 521 s on one H100.", "PBEsol transmission in our DFT code (230 atoms): 421 s on one H100.", "LDA transmission in our DFT code (230 atoms): 437 s on one H100."]}